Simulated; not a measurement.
{"material": "amorphous Ti₀.₆Hf₀.₄O₂ on monolayer WSe₂", "family": "amorphous insulators on monolayer channels", "design": {"channel": "WSe2", "host": "Ti", "guest": "Hf", "share": 0.4, "nitrogen": 0}, "what": "one periodic stack of amorphous Ti₀.₆Hf₀.₄O₂ and monolayer WSe₂, with two interfaces", "formula": "Hf16Ti24W12H8O84Se24", "method": "A stack is periodic, with one perfect trigonal prismatic sheet of 12 formula units between the two faces of a film of the insulator. The film was melted and quenched alone by the learned potential PET-MAD, with every mass set to 25 u, and four hydrogens on each face, which extra anions balance (two H₂O in an oxide). Restraints kept it within 21 Å, the anions apart, and each hydrogen on an anion near its face. That potential, with D3's dispersion, laid the sheet on the film and set the stack's height. Then r²SCAN+rVV10 relaxed its atoms for up to about eight steps at Γ, and r²SCAN at one other k-point lined up the sheet and the film's middle by the potentials at their atoms. The insulator's edges are medians over 6 cells of the glass alone, which PET-MAD quenched and r²SCAN relaxed. They are from PBE0 with 1/ε∞ of exact exchange, in one snapshot of PET-MAD's zero-point and 300 K vibrations. The sheet is cut from the 2H crystal, as r²SCAN+rVV10 relaxes that. Its edges are the free sheet's in HSE06, each moved as spin–orbit coupling moves r²SCAN's. The code is our DFT code, but for the crystal, the spin–orbit shifts and the glass's ε∞, which are VASP's.", "check_against_measurements": {"summary": "This method failed its check, against 20 barriers for holes by photoemission on MoS₂ and WS₂ of one or more layers. A change of insulator was 1.31 eV off (root mean square), where 0.5 was allowed and predicting no change gives 1.28. The values were 1.0 eV off, and the worst, one each of TiO₂ and ZnO, 2.5 eV. Three changes of channel on silica were 0.95 eV off, against 0.57. Six conduction edges by internal photoemission were from 0.4 eV too low to 1.4 eV too high. These figures are from before hydrogen was tethered to the anions in the melt. The channel's gap, which the barrier for electrons subtracts, is unchecked, as are the density, the permittivity and the bonds.", "properties": {}}, "caveats": ["The barriers rest on the dipoles of the film's faces, which the potential and the assumed amount of hydrogen set, and the standard errors leave that out. The potential feels no long-range field, and nothing keeps a film unpolarised. So a stack's barriers are for the film's middle, between faces whose own can differ by 2 eV. An insulator that is grown on a sheet may meet it quite differently, and its screening of the sheet's gap isn't included.", "A stack has a gap if r²SCAN gives it over 0.3 eV at its one k-point. The others are averaged in, and the mean is unsound if they are the majority.", "By our own rule, a cell is partly crystallised if its cations' strongest Bragg peak is over half a perfect crystal's. Glassy ones have 0.15 to 0.4 of it, and some lie between.", "The hybrid's gaps of these glasses can miss those of real films by about 2 eV either way. Silica's is 9.9 eV against a measured 8.9 (Afanas'ev and Stesmans, 2000).", "The quick quench leaves defects in some films, such as molecules of water, or silicon with under four anions."], "this_stack": {"electron_barrier_ev": -0.292, "hole_barrier_ev": 3.443, "r2scan_gap_at_one_k_point_ev": 0.976}, "mean_of_all_stacks": {"electron_barrier_ev": -0.011, "hole_barrier_ev": 3.162, "percent_with_a_gap": 100.0}, "partly_crystallised": false, "strongest_bragg_peak_of_the_cations": 0.285, "closest_pair_across_without_hydrogen": {"atoms": "Se–O", "angstrom": 2.96}, "hydrogens_on_no_anion": 0, "oxygens_with_two_or_more_hydrogens": 0, "quench_ps": 14.1, "structure_from_learned_potential": {"lattice_angstrom": [[11.424, 0.0, 0.0], [-5.712, 9.894, 0.0], [0.0, 0.0, 23.825]], "sites_fractional": [["W", 0.1639, 0.6483, 0.0734], ["Se", 0.8325, 0.3159, 0.0035], ["Se", 0.8318, 0.3158, 0.1435], ["W", 0.3324, 0.9839, 0.0733], ["Se", 0.9986, 0.6494, 0.0034], ["Se", 0.9985, 0.6495, 0.1435], ["W", 0.1637, 0.1484, 0.0751], ["Se", 0.8328, 0.8169, 0.0033], ["Se", 0.8323, 0.8159, 0.1431], ["W", 0.3312, 0.4817, 0.0741], ["Se", 0.9991, 0.1495, 0.0043], ["Se", 0.9972, 0.1492, 0.1442], ["W", 0.5003, 0.8164, 0.0731], ["Se", 0.1652, 0.4819, 0.004], ["Se", 0.1652, 0.4832, 0.1437], ["W", 0.4977, 0.3147, 0.0737], ["Se", 0.1651, 0.9838, 0.0043], ["Se", 0.1653, 0.9813, 0.1436], ["W", 0.6672, 0.6499, 0.0731], ["Se", 0.3286, 0.3134, 0.0059], ["Se", 0.3322, 0.3161, 0.1442], ["W", 0.8321, 0.9828, 0.0737], ["Se", 0.4987, 0.6479, 0.0038], ["Se", 0.5007, 0.6494, 0.1423], ["W", 0.6655, 0.1495, 0.0734], ["Se", 0.3323, 0.8161, 0.004], ["Se", 0.3321, 0.8163, 0.1421], ["W", 0.8331, 0.4825, 0.0736], ["Se", 0.4986, 0.15, 0.0033], ["Se", 0.499, 0.1491, 0.1433], ["W", 0.9985, 0.8158, 0.0734], ["Se", 0.666, 0.4815, 0.0043], ["Se", 0.6651, 0.4818, 0.1426], ["W", 0.9981, 0.3158, 0.074], ["Se", 0.6662, 0.9831, 0.0034], ["Se", 0.6655, 0.9825, 0.1432], ["Ti", 0.7137, 0.0219, 0.6322], ["O", 0.4016, 0.6949, 0.2546], ["O", 0.4684, 0.2908, 0.2741], ["O", 0.7343, 0.1813, 0.598], ["O", 0.9979, 0.6046, 0.3969], ["O", 0.9418, 0.7904, 0.3005], ["O", 0.8435, 0.8246, 0.7441], ["Hf", 0.642, 0.8282, 0.5274], ["Hf", 0.2829, 0.0413, 0.5161], ["O", 0.7245, 0.2684, 0.2807], ["Ti", 0.1445, 0.7079, 0.4492], ["Hf", 0.9577, 0.9732, 0.7974], ["Ti", 0.7942, 0.7199, 0.46], ["O", 0.1511, 0.3906, 0.4945], ["O", 0.3149, 0.2353, 0.3778], ["O", 0.5778, 0.5614, 0.8265], ["O", 0.0738, 0.3868, 0.6942], ["O", 0.078, 0.5696, 0.5104], ["O", 0.8046, 0.6752, 0.3833], ["Hf", 0.2073, 0.3183, 0.7164], ["Ti", 0.7024, 0.1146, 0.448], ["O", 0.2882, 0.6762, 0.4487], ["O", 0.3645, 0.4884, 0.4161], ["O", 0.5958, 0.9734, 0.2858], ["Ti", 0.2737, 0.9781, 0.8267], ["O", 0.0554, 0.5644, 0.6376], ["O", 0.5444, 0.291, 0.7452], ["O", 0.1782, 0.8393, 0.8792], ["Ti", 0.1091, 0.7002, 0.5791], ["O", 0.429, 0.0864, 0.5732], ["O", 0.7241, 0.5826, 0.631], ["O", 0.7101, 0.6734, 0.5345], ["Ti", 0.4699, 0.6714, 0.4154], ["O", 0.3704, 0.9298, 0.7827], ["O", 0.6095, 0.6188, 0.7221], ["O", 0.9825, 0.7901, 0.4566], ["O", 0.9912, 0.961, 0.386], ["O", 0.1591, 0.1099, 0.2716], ["Ti", 0.784, 0.5426, 0.5583], ["Ti", 0.5447, 0.7928, 0.2996], ["O", 0.595, 0.3962, 0.5541], ["O", 0.4855, 0.7367, 0.7897], ["O", 0.3614, 0.3726, 0.7779], ["Ti", 0.0104, 0.8147, 0.3802], ["O", 0.0813, 0.2133, 0.4152], ["O", 0.4687, 0.4154, 0.6559], ["Ti", 0.2753, 0.5777, 0.5199], ["Hf", 0.8755, 0.1905, 0.7685], ["Hf", 0.7363, 0.7744, 0.667], ["O", 0.6474, 0.2059, 0.4992], ["O", 0.3932, 0.146, 0.8516], ["O", 0.5589, 0.9157, 0.5806], ["O", 0.6755, 0.3987, 0.3665], ["Hf", 0.1633, 0.2584, 0.5662], ["O", 0.2826, 0.2328, 0.5001], ["O", 0.8483, 0.4206, 0.5653], ["O", 0.853, 0.907, 0.4914], ["Ti", 0.2595, 0.3072, 0.4319], ["O", 0.8547, 0.3466, 0.4352], ["O", 0.0526, 0.1784, 0.7598], ["O", 0.1918, 0.8382, 0.3904], ["O", 0.801, 0.0685, 0.3845], ["O", 0.4706, 0.3842, 0.9064], ["O", 0.3096, 0.53, 0.7218], ["O", 0.2001, 0.8554, 0.616], ["O", 0.5742, 0.7014, 0.6111], ["O", 0.9333, 0.3436, 0.8207], ["O", 0.8513, 0.1494, 0.6787], ["Hf", 0.5139, 0.5194, 0.584], ["O", 0.0078, 0.2965, 0.5827], ["O", 0.0911, 0.5999, 0.7552], ["O", 0.8174, 0.3305, 0.7236], ["O", 0.7824, 0.5412, 0.4771], ["O", 0.7075, 0.548, 0.2701], ["O", 0.871, 0.8263, 0.8519], ["O", 0.1923, 0.2315, 0.6439], ["O", 0.1974, 0.8356, 0.5092], ["O", 0.6461, 0.7475, 0.4408], ["Ti", 0.9256, 0.058, 0.427], ["O", 0.4592, 0.6534, 0.5066], ["O", 0.3793, 0.0502, 0.4487], ["Ti", 0.4662, 0.5771, 0.7685], ["Ti", 0.941, 0.885, 0.5663], ["Ti", 0.3177, 0.1656, 0.3103], ["O", 0.3538, 0.0305, 0.3182], ["Hf", 0.9569, 0.3541, 0.5068], ["Hf", 0.3915, 0.8899, 0.6188], ["Ti", 0.6455, 0.3717, 0.2929], ["O", 0.6087, 0.1115, 0.3816], ["O", 0.5297, 0.0346, 0.6742], ["Hf", 0.4896, 0.3359, 0.8286], ["Hf", 0.4089, 0.9635, 0.3823], ["O", 0.1449, 0.9973, 0.7943], ["Ti", 0.733, 0.6911, 0.3106], ["O", 0.9286, 0.8587, 0.6385], ["O", 0.8733, 0.1539, 0.4854], ["O", 0.7933, 0.9377, 0.5915], ["O", 0.7114, 0.8138, 0.2711], ["O", 0.8328, 0.0391, 0.8167], ["Ti", 0.6268, 0.4488, 0.6884], ["Ti", 0.1821, 0.5881, 0.6989], ["O", 0.6569, 0.8936, 0.6921], ["Hf", 0.771, 0.6688, 0.8022], ["Ti", 0.73, 0.1253, 0.3143], ["Hf", 0.5042, 0.8947, 0.7466], ["Hf", 0.9059, 0.3405, 0.6423], ["O", 0.3154, 0.454, 0.5725], ["Hf", 0.9019, 0.4812, 0.7872], ["O", 0.347, 0.771, 0.6884], ["O", 0.9505, 0.7112, 0.5629], ["Ti", 0.8225, 0.479, 0.4126], ["O", 0.4566, 0.8062, 0.3692], ["O", 0.5595, 0.6587, 0.3442], ["O", 0.6061, 0.9475, 0.4728], ["O", 0.286, 0.6983, 0.5753], ["O", 0.102, 0.0378, 0.5532], ["Ti", 0.6227, 0.2015, 0.7164], ["Ti", 0.6121, 0.2365, 0.5674], ["O", 0.6991, 0.3929, 0.8371], ["O", 0.9222, 0.6333, 0.8388], ["O", 0.656, 0.3192, 0.6502], ["O", 0.878, 0.1372, 0.2775], ["O", 0.6542, 0.0964, 0.7674], ["O", 0.781, 0.5403, 0.7427], ["H", 0.3642, 0.7377, 0.2314], ["H", 0.8769, 0.0519, 0.2781], ["H", 0.107, 0.1554, 0.2726], ["H", 0.9856, 0.8733, 0.2788], ["H", 0.503, 0.4791, 0.9103], ["H", 0.7197, 0.387, 0.8759], ["H", 0.219, 0.7907, 0.8948], ["H", 0.0027, 0.7119, 0.8543]]}, "structure_after_r2scan": {"lattice_angstrom": [[11.424, 0.0, 0.0], [-5.712, 9.894, 0.0], [0.0, 0.0, 23.825]], "sites_fractional": [["W", 0.1312, 0.5777, 0.074], ["Se", 0.7998, 0.2458, 0.004], ["Se", 0.7996, 0.2452, 0.1444], ["W", 0.2993, 0.9145, 0.0741], ["Se", 0.9657, 0.5792, 0.0039], ["Se", 0.9659, 0.5788, 0.1448], ["W", 0.1319, 0.0791, 0.0753], ["Se", 0.7997, 0.7458, 0.0041], ["Se", 0.7998, 0.7461, 0.1445], ["W", 0.2993, 0.412, 0.0742], ["Se", 0.9663, 0.079, 0.0044], ["Se", 0.9652, 0.079, 0.145], ["W", 0.4672, 0.7465, 0.0741], ["Se", 0.1327, 0.4118, 0.0039], ["Se", 0.1329, 0.4124, 0.1445], ["W", 0.4654, 0.2451, 0.0743], ["Se", 0.1316, 0.9138, 0.0048], ["Se", 0.1325, 0.9122, 0.145], ["W", 0.6336, 0.5791, 0.0745], ["Se", 0.2974, 0.2436, 0.0046], ["Se", 0.2995, 0.2462, 0.1448], ["W", 0.7993, 0.9125, 0.0743], ["Se", 0.4668, 0.5799, 0.0048], ["Se", 0.4667, 0.5788, 0.1442], ["W", 0.6325, 0.0793, 0.074], ["Se", 0.2989, 0.7463, 0.0044], ["Se", 0.2982, 0.7464, 0.1426], ["W", 0.8004, 0.4123, 0.0745], ["Se", 0.4659, 0.0797, 0.0036], ["Se", 0.4661, 0.0793, 0.1446], ["W", 0.9661, 0.7456, 0.0745], ["Se", 0.6337, 0.4119, 0.0046], ["Se", 0.6329, 0.4111, 0.1443], ["W", 0.9662, 0.2456, 0.0744], ["Se", 0.6333, 0.913, 0.0039], ["Se", 0.6326, 0.9129, 0.1443], ["Ti", 0.7449, 0.0489, 0.6324], ["O", 0.418, 0.7058, 0.2568], ["O", 0.476, 0.3087, 0.2723], ["O", 0.723, 0.2076, 0.6239], ["O", 0.0021, 0.6299, 0.3967], ["O", 0.9521, 0.8037, 0.3003], ["O", 0.8567, 0.8434, 0.741], ["Hf", 0.6488, 0.8477, 0.5279], ["Hf", 0.2922, 0.0618, 0.5153], ["O", 0.7353, 0.291, 0.2829], ["Ti", 0.1483, 0.7273, 0.45], ["Hf", 0.9813, 0.9993, 0.7899], ["Ti", 0.8083, 0.7478, 0.459], ["O", 0.1474, 0.4078, 0.4939], ["O", 0.3326, 0.2536, 0.3771], ["O", 0.595, 0.5853, 0.8297], ["O", 0.0986, 0.4126, 0.6914], ["O", 0.0814, 0.5879, 0.5115], ["O", 0.8148, 0.6938, 0.3835], ["Hf", 0.237, 0.3466, 0.7124], ["Ti", 0.7136, 0.1334, 0.4482], ["O", 0.289, 0.6906, 0.4481], ["O", 0.3684, 0.5058, 0.4173], ["O", 0.5957, 0.9912, 0.2896], ["Ti", 0.2824, 0.9927, 0.8264], ["O", 0.0756, 0.5876, 0.6381], ["O", 0.5617, 0.3079, 0.7455], ["O", 0.1744, 0.8534, 0.8764], ["Ti", 0.1244, 0.721, 0.5795], ["O", 0.4447, 0.1127, 0.57], ["O", 0.7176, 0.5967, 0.6327], ["O", 0.7476, 0.7178, 0.5377], ["Ti", 0.4782, 0.6886, 0.4157], ["O", 0.3856, 0.9381, 0.7903], ["O", 0.6151, 0.6419, 0.7228], ["O", 0.9954, 0.8125, 0.4579], ["O", 0.9949, 0.9745, 0.3851], ["O", 0.1627, 0.1118, 0.2749], ["Ti", 0.7906, 0.5675, 0.5599], ["Ti", 0.5561, 0.8131, 0.3009], ["O", 0.5963, 0.4187, 0.5524], ["O", 0.516, 0.7707, 0.79], ["O", 0.3887, 0.3943, 0.7749], ["Ti", 0.0209, 0.8319, 0.3786], ["O", 0.0949, 0.2309, 0.4123], ["O", 0.4538, 0.4371, 0.6614], ["Ti", 0.2784, 0.5928, 0.5169], ["Hf", 0.8978, 0.2156, 0.7635], ["Hf", 0.7432, 0.7889, 0.6653], ["O", 0.6986, 0.2332, 0.5119], ["O", 0.4026, 0.1605, 0.8509], ["O", 0.5814, 0.9503, 0.5828], ["O", 0.6774, 0.4228, 0.3647], ["Hf", 0.1587, 0.2703, 0.5615], ["O", 0.2893, 0.2502, 0.4984], ["O", 0.8518, 0.4435, 0.5722], ["O", 0.864, 0.9346, 0.4875], ["Ti", 0.2715, 0.3227, 0.4294], ["O", 0.8585, 0.371, 0.4321], ["O", 0.0825, 0.2099, 0.758], ["O", 0.2024, 0.8591, 0.3912], ["O", 0.8071, 0.088, 0.3836], ["O", 0.4499, 0.3914, 0.9037], ["O", 0.319, 0.5523, 0.7321], ["O", 0.2163, 0.878, 0.6156], ["O", 0.5805, 0.7196, 0.6076], ["O", 0.9397, 0.3613, 0.8178], ["O", 0.8877, 0.173, 0.6757], ["Hf", 0.509, 0.5292, 0.5881], ["O", 0.9967, 0.3021, 0.579], ["O", 0.0945, 0.6153, 0.7554], ["O", 0.8343, 0.36, 0.7174], ["O", 0.7883, 0.5634, 0.4781], ["O", 0.7135, 0.5697, 0.2681], ["O", 0.8995, 0.8624, 0.8482], ["O", 0.1948, 0.2518, 0.6384], ["O", 0.2083, 0.8556, 0.5095], ["O", 0.6545, 0.7631, 0.4434], ["Ti", 0.9354, 0.0786, 0.4251], ["O", 0.4669, 0.6754, 0.5051], ["O", 0.3915, 0.0712, 0.4493], ["Ti", 0.4824, 0.6037, 0.7748], ["Ti", 0.9463, 0.8963, 0.5636], ["Ti", 0.3284, 0.1807, 0.309], ["O", 0.3686, 0.0496, 0.3186], ["Hf", 0.9517, 0.3736, 0.5055], ["Hf", 0.4049, 0.9079, 0.6192], ["Ti", 0.653, 0.393, 0.2903], ["O", 0.6171, 0.1336, 0.3845], ["O", 0.4974, 0.0479, 0.6806], ["Hf", 0.5014, 0.3515, 0.8309], ["Hf", 0.4201, 0.9818, 0.3828], ["O", 0.1645, 0.0115, 0.7846], ["Ti", 0.743, 0.7106, 0.3106], ["O", 0.9345, 0.8721, 0.6362], ["O", 0.8895, 0.1778, 0.4812], ["O", 0.8089, 0.9591, 0.5886], ["O", 0.7256, 0.84, 0.2744], ["O", 0.8494, 0.0588, 0.8072], ["Ti", 0.6188, 0.4655, 0.696], ["Ti", 0.1969, 0.6095, 0.7027], ["O", 0.672, 0.9194, 0.6876], ["Hf", 0.7877, 0.6994, 0.8041], ["Ti", 0.7373, 0.1441, 0.3141], ["Hf", 0.5172, 0.9204, 0.7465], ["Hf", 0.9317, 0.3717, 0.6428], ["O", 0.3162, 0.4683, 0.5688], ["Hf", 0.9021, 0.4951, 0.7866], ["O", 0.3636, 0.7863, 0.6878], ["O", 0.9631, 0.7249, 0.5652], ["Ti", 0.8241, 0.5032, 0.4111], ["O", 0.4662, 0.8234, 0.3715], ["O", 0.5728, 0.6795, 0.3465], ["O", 0.6134, 0.9671, 0.4732], ["O", 0.2989, 0.7186, 0.5727], ["O", 0.1064, 0.0528, 0.55], ["Ti", 0.6316, 0.2188, 0.7051], ["Ti", 0.6213, 0.2645, 0.5715], ["O", 0.709, 0.4046, 0.8403], ["O", 0.9324, 0.655, 0.8363], ["O", 0.6335, 0.3452, 0.6482], ["O", 0.8726, 0.1393, 0.2746], ["O", 0.6764, 0.1207, 0.7558], ["O", 0.7775, 0.5565, 0.7448], ["H", 0.3686, 0.7286, 0.2299], ["H", 0.8538, 0.0474, 0.2678], ["H", 0.1015, 0.1471, 0.2767], ["H", 0.9989, 0.884, 0.277], ["H", 0.48, 0.4842, 0.913], ["H", 0.7297, 0.3879, 0.8778], ["H", 0.2115, 0.8165, 0.9029], ["H", 0.0159, 0.7302, 0.8533]]}, "definitions": "The barrier for holes is the channel's valence edge less the insulator's, and that for electrons is the insulator's conduction edge less the channel's. By our own rule, the glass's valence edge passes over one filled level for every 20 anions, which in oxides usually puts it 0.2 to 0.7 eV under the highest, and with nitrogen can put it further. Its conduction edge passes over up to as many empty levels that are spread over fewer than ten atoms.", "run_times": ["r²SCAN and HSE06 on the channel in our DFT code, 2 runs (3 to 12 atoms): 24 to 45 s each on 16 vCPUs (AMD EPYC, Intel Xeon).", "melt, quench and vibrations of the glass with PET-MAD, 6 runs (105 atoms): 894 to 1,101 s each on 4 vCPUs (Intel Xeon).", "r²SCAN relaxation of the glass in our DFT code, 6 runs (105 atoms): 194 to 494 s each on 16 vCPUs (AMD EPYC).", "levels of the glass in our DFT code, once with HSE06 and twice with dielectric-dependent PBE0, 6 runs (105 atoms): 345 to 821 s each on 16 vCPUs (AMD EPYC, Intel Xeon).", "melt and quench of the film with PET-MAD, 16 runs (132 atoms): 2,167 to 2,782 s each on 4 vCPUs (AMD EPYC).", "relaxation of the sheet on the film with PET-MAD and D3, 16 runs (168 atoms): 325 to 737 s each on 4 vCPUs (AMD EPYC, Intel Xeon).", "r²SCAN+rVV10 relaxation of the stack in our DFT code, 16 runs (168 atoms): 107 to 567 s each on 16 vCPUs (AMD EPYC, Intel Xeon)."]}